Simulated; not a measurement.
{"subject": "2H-MoSe₂ with Re on 12.5% of the Mo sites (2.0×10²¹ cm⁻³)", "series": ["Dopants on 12.5% of the Mo sites of 2H-MoSe₂ (2.0×10²¹ cm⁻³)", "Re on Mo in 2H-MoSe₂"], "host": {"name": "2H-MoSe₂", "space_group": "P6_3/mmc", "conventional_vectors_ang": {"a": [3.305, 0.0, 0.0], "b": [-1.653, 2.863, 0.0], "c": [0.0, 0.0, 13.093]}, "about": "Its lattice was relaxed beforehand in our DFT code, with r²SCAN+rVV10. It's the bulk layered crystal, and not a monolayer. Where the cell has several layers, only one holds a dopant.", "conduction_edge_at": "0.54 of the way from Γ to K", "valence_edge_at": "Γ"}, "cell": {"about": "One neutral dopant in a periodic cell with the undoped lattice, so the dopants form an ordered array, all of them substitutional, with no pairs, clusters or compensating defects. It doesn't show whether so much can be dissolved, or how much of it would be active in a real sample. In particular, one neutral dopant can't form a negative DX centre by taking another's electron.", "formula": "Mo7Se16Re", "nearest_dopants_apart_ang": 6.6, "vectors_ang": [[3.305, -5.725, 0.0], [-6.611, 0.0, 0.0], [0.0, 0.0, -13.093]]}, "structure": {"method": "r²SCAN+rVV10 in VASP 6.6.1 (our patched build), on a k-mesh of 4×4×4, shifted off Γ, with our own optimiser. PBEsol first relaxed 6 starts with no symmetry in a cell of 72 atoms: the dopant on its site, with its neighbours moved out or in, with a bond broken in either of two ways, and shaken. r²SCAN+rVV10 then relaxed the lowest few there, each with the symmetry that it nearly had, and the best once more with no symmetry and a bond stretched. The lowest, and up to three others that might be lower at this concentration, were then relaxed in this cell. A form with less symmetry is taken only if it's lower by about 0.03 eV. In r²SCAN+rVV10, a dopant whose valence differs from the replaced atom's began with a moment, and unless one is given lost it, or was lower without it. A hybrid's own relaxation, which wasn't run, might trap a carrier that this leaves free.", "site": "Mo site, beside 6 Se", "point_group": "-6m2", "keeps_the_site's_symmetry": true, "dopant's_move_ang": 0.0, "bonds_ang": ["Se 2.510", "Se 2.510", "Se 2.510", "Se 2.510", "Se 2.510", "Se 2.510"], "the_replaced_atom's_bonds_ang": ["Se 2.530", "Se 2.530", "Se 2.530", "Se 2.530", "Se 2.530", "Se 2.530"], "atoms_near_the_dopant_ang": ["Re 0.000 0.000 0.000", "Se 1.643 -0.949 1.644", "Se 1.643 -0.949 -1.644", "Se -1.643 -0.949 1.644", "Se -1.643 -0.949 -1.644", "Se 0.000 1.898 1.644", "Se 0.000 1.898 -1.644"]}, "lattice_strain": {"method": "r²SCAN+rVV10 in VASP 6.6.1 (our patched build): the doped cell's stress, less the undoped cell's and corrected for the plane waves' cutoff and the forces left on its atoms, over the host's stiffness. This is the strain that would free the cell, to first order, averaged over the dopant's orientations. It includes the free carriers' own effect. The bands below are at the undoped lattice, and the gap's further change is the undoped host's under this strain, in r²SCAN+rVV10.", "known_error": "Against measured lattices, for 17 dopants in Si, Ge, diamond, GaAs, GaSb and two oxides, the median error in the strain over the dopants' density was 0.25 Å³, or 9%, with every sign right, which passed our check. In those oxides, Nb's in SrTiO₃ was 1% too large, and Sn's in In₂O₃ 37% too small. It has no layered host. ", "mean_linear_strain_percent": -0.161, "by_axis_percent": {"across c": -0.02, "along c": -0.445}, "linear_strain_over_the_dopants'_density_ang3": -0.8, "gap's_further_change_eV": -0.022}, "bands": {"method": "Each method is a self-consistent run in VASP 6.6.1 (our patched build) on the structure above, with a Gaussian smearing of 0.08 eV and no spin–orbit coupling. Our own script unfolds its orbitals by projecting them on the host's Bloch states. A doped cell's band edge is where most of the weight of the host's edge state has gone, so the dopant's own states may lie in the gap beyond it. Where the dopant splits degenerate states, an edge or valley is the mean of those that fold onto one k-point of the cell. Changes are from the same cell with no dopant, and an edge's own shift is against the mean potential at the cores of the host's atoms beyond the dopant's neighbours. A share on an atom is that of the weight within all the atoms' spheres. Carriers count as free where over half of their orbital (or 35%, if that gives a whole number of them) lies on the host's few states nearest the edge, or nearly all on its nearest dozen, and the edge itself holds some. Two filled orbitals that share one such state evenly count as one. The plane waves reach 330 eV, with the PAW files Mo_sv, Re_pv and Se_GW. The undoped host's Fermi surface for that many carriers comes from fine k-meshes of its primitive cell, in the same method, at 0 K, and gives the rigid bands' values. The unfolded band's shift and slope at 4 pairs of k-points then give the values with the dopant, and those with the same carriers in a uniform background in its place. Those points lie away from the array's Bragg planes, on HSE06's surface for the nearest of 0.5, 1, 2 or 3 carriers in the cell. An ordered array also slows an orbital just by mixing in the host's states that it folds nearby, as a random alloy wouldn't. So the slope is divided by that which the same mixture of up to 14 of the nearest would have in the rigid bands. The Fermi level and the edges keep the array's repulsion between those states, except among nearly level ones, whose mean is taken. The optical mass is ne²/ε₀ωp², with ωp unscreened, so a measured plasma edge lies lower by about √ε∞. It has no enhancement by phonons. None of these functionals has the carriers' dynamical screening, which narrows a real doped crystal's gap, and only the hybrid has part of their exchange. Levels are from the doped cell's valence edge, and their ranges are over the k-points that were run. The dopant's own are the states with over a quarter of their weight on it, within the energies that were looked at.", "known_error": "The masses missed our check against measured plasma energies: for 10 pairs of host and dopant, HSE06's median error was 32%, and the meta-GGAs' 19 to 34%. In HSE06, Mo in In₂O₃ got no mass, and counts as a miss. P in Ge was within 1%, Sn in In₂O₃ about 10% too light, C in GaAs 45% too heavy, and Nb in SrTiO₃ 65% too light. Two labs' masses for Al in ZnO themselves differ by a factor of 1.8. The rise of the absorption edge, or of the Fermi level over the valence edge, missed our check: for 10 donors in oxides and GaN, HSE06's was always above the measured one, by a median of 0.24 eV, or 82%, and the meta-GGAs' by 0.23 to 0.29 eV. It had the right order in 39 of the 41 pairs of one lab's samples that differ by over 0.05 eV. The gap's narrowing by carriers missed our check: for Si in β-Ga₂O₃ and Zn in GaAs, HSE06 gave only about 12% of that inferred from measurements, and the meta-GGAs about 5%. In our tests on F in ZnO and Al in Si, a cutoff of 620 eV with finer grids moved the meta-GGAs' change of gap, Fermi level and mass by at most 1%. For Al in 54 atoms of Si, a finer k-mesh moved HSE06's by 3%, 1% and under 1%. The array's shape matters. For 147 dopants in two shapes of cell, scaled to one concentration, r²SCAN's change of gap differed by a median of 0.012 eV (28% of it), and for one in ten by over 0.04 eV, or more than its own size. Between two shapes of cell, for 120 donors and acceptors in r²SCAN, the dopant's effect on the Fermi level differed by a median of 0.006 eV (2% of its depth), and for one in ten by over 0.04 eV (9%). Its effect on the mass differed by under 4% of the mass for nine in ten. ", "r²SCAN, a meta-GGA": {"k_mesh": "6×6×6, shifted off Γ", "spin": "It was started with a moment, and lost it.", "outcome": "Each dopant gives 1 free electron to the host's conduction band, or 2.0×10²¹ cm⁻³.", "undoped_gap_eV": 0.998, "gap_change_eV": -0.005, "conduction_edge": {"shift_eV": -0.108, "weight_kept_percent": 81, "on_the_dopant_percent": 17.0, "split_between": [{"shift_eV": -0.28, "weight_percent": 14}, {"shift_eV": -0.134, "weight_percent": 60}, {"shift_eV": -0.055, "weight_percent": 14}]}, "valence_edge": {"shift_eV": -0.103, "weight_kept_percent": 97, "on_the_dopant_percent": 5.5}, "next_valleys": [{"band": "conduction", "at": "0.25 of the way from K to H", "from_the_edge_when_undoped_eV": 0.179, "change_eV": null}, {"band": "valence", "at": "K", "from_the_edge_when_undoped_eV": 0.323, "change_eV": 0.006}], "free_electrons": {"with_the_dopant": {"optical_mass_in_electron_masses": 0.661, "unscreened_plasma_energy_eV": 2.05}, "undoped_in_a_uniform_background": {"gap_change_eV": -0.01, "fermi_level_above_the_conduction_edge_eV": 0.24, "optical_mass_in_electron_masses": 0.77, "unscreened_plasma_energy_eV": 1.9}, "undoped_with_rigid_bands": {"fermi_level_above_the_conduction_edge_eV": 0.228, "optical_mass_in_electron_masses": 0.777, "optical_mass_by_axis": {"across c": 0.779, "along c": 0.775}, "unscreened_plasma_energy_eV": 1.89, "states_at_the_fermi_level_per_eV_cm3": 2e+22}, "rigid_bands'_change_with_spin_orbit_coupling": {"fermi_level's_depth_eV": -0.002, "optical_mass_percent": 2}}, "band_at_the_fermi_surface": {"slope_over_the_undoped_band's": 1.18, "with_only_the_seven_nearest_put_down_to_the_array": 1.13, "with_the_array's_own_slowing": 1.0, "weight_kept_percent": 90, "on_the_dopant_percent": 20.0, "mostly_in_its_shell": "d", "on_the_replaced_atom_when_undoped_percent": 10.0}, "dopant's_own_levels": [{"shell": "d", "lies": "in the conduction band", "mean_eV": 1.21, "range_eV": [0.79, 1.39], "filled_percent": 22, "on_the_dopant_percent": 31}], "energies_looked_at_eV": [-1.0, 2.3], "notes": ["It's given no Fermi level with the dopant, since the sampled k-points put it 0.19 eV into the band, but the cell's own k-mesh 0.09 eV.", "It may also have a state with a moment, as another method does. Their energies weren't compared."]}, "TASK, a meta-GGA made for band gaps": {"k_mesh": "6×6×6, shifted off Γ", "spin": "It was started with a moment, and the array's moments are all parallel. An edge's level is the two spins' mean.", "outcome": "Each dopant gives 1 free electron to the host's conduction band, or 2.0×10²¹ cm⁻³.", "moment_bohr_magnetons": {"cell": 0.72, "in_the_dopant's_sphere": 0.34, "in_its_neighbours'": -0.02}, "undoped_gap_eV": 1.223, "gap_change_eV": 0.001, "conduction_edge": {"shift_eV": -0.093, "weight_kept_percent": 82, "on_the_dopant_percent": 17.0, "split_in_the_minority_spin_between": [{"shift_eV": -0.214, "weight_percent": 14}, {"shift_eV": -0.054, "weight_percent": 70}], "minority_spin_over_majority_eV": 0.103}, "valence_edge": {"shift_eV": -0.094, "weight_kept_percent": 96, "on_the_dopant_percent": 5.8, "minority_spin_over_majority_eV": 0.078}, "next_valleys": [{"band": "conduction", "at": "0.25 of the way from K to H", "from_the_edge_when_undoped_eV": 0.032, "change_eV": null}, {"band": "valence", "at": "K", "from_the_edge_when_undoped_eV": 0.33, "change_eV": -0.003}], "free_electrons": {"with_the_dopant": {"optical_mass_in_electron_masses": 0.862, "unscreened_plasma_energy_eV": 1.8}, "undoped_in_a_uniform_background": {"gap_change_eV": -0.021, "fermi_level_above_the_conduction_edge_eV": 0.178, "optical_mass_in_electron_masses": 0.846, "unscreened_plasma_energy_eV": 1.81}, "undoped_with_rigid_bands": {"fermi_level_above_the_conduction_edge_eV": 0.162, "optical_mass_in_electron_masses": 0.867, "optical_mass_by_axis": {"across c": 0.743, "along c": 1.3}, "unscreened_plasma_energy_eV": 1.79, "states_at_the_fermi_level_per_eV_cm3": 2e+22}}, "band_at_the_fermi_surface": {"slope_over_the_undoped_band's": 1.05, "at_each_pair_of_k_points": [1.05, 1.08, 1.02], "with_only_the_seven_nearest_put_down_to_the_array": 1.0, "with_the_array's_own_slowing": 0.92, "weight_kept_percent": 87, "on_the_dopant_percent": 23.0, "mostly_in_its_shell": "d", "on_the_replaced_atom_when_undoped_percent": 9.8}, "dopant's_own_levels": [{"shell": "d", "lies": "in the conduction band", "spin": "majority", "mean_eV": 1.25, "range_eV": [0.8, 1.5], "filled_percent": 42, "on_the_dopant_percent": 33}], "energies_looked_at_eV": [-1.1, 2.5], "notes": ["At some of the sampled k-points the unfolded band isn't well defined, and the values rest on the others.", "It's given no Fermi level with the dopant, since the sampled k-points put it 0.12 eV into the band, but the cell's own k-mesh 0.03 eV."]}, "LAK, a meta-GGA made for gaps and bonding": {"k_mesh": "6×6×6, shifted off Γ", "spin": "It was started with a moment, and the array's moments are all parallel. An edge's level is the two spins' mean.", "outcome": "Each dopant gives 1 free electron to the host's conduction band, or 2.0×10²¹ cm⁻³.", "moment_bohr_magnetons": {"cell": 0.93, "in_the_dopant's_sphere": 0.52, "in_its_neighbours'": -0.01}, "undoped_gap_eV": 1.062, "gap_change_eV": -0.006, "conduction_edge": {"shift_eV": -0.101, "weight_kept_percent": 88, "on_the_dopant_percent": 16.0, "split_in_the_majority_spin_between": [{"shift_eV": -0.197, "weight_percent": 58}, {"shift_eV": -0.089, "weight_percent": 21}, {"shift_eV": 0.006, "weight_percent": 8}], "minority_spin_over_majority_eV": 0.101}, "valence_edge": {"shift_eV": -0.095, "weight_kept_percent": 95, "on_the_dopant_percent": 5.7, "minority_spin_over_majority_eV": 0.133}, "next_valleys": [{"band": "conduction", "at": "0.25 of the way from K to H", "from_the_edge_when_undoped_eV": 0.172, "change_eV": null}, {"band": "valence", "at": "K", "from_the_edge_when_undoped_eV": 0.315, "change_eV": -0.003}], "free_electrons": {"with_the_dopant": {"optical_mass_in_electron_masses": 0.799, "unscreened_plasma_energy_eV": 1.87}, "undoped_in_a_uniform_background": {"gap_change_eV": -0.002, "fermi_level_above_the_conduction_edge_eV": 0.231, "optical_mass_in_electron_masses": 0.783, "unscreened_plasma_energy_eV": 1.88}, "undoped_with_rigid_bands": {"fermi_level_above_the_conduction_edge_eV": 0.223, "optical_mass_in_electron_masses": 0.788, "optical_mass_by_axis": {"across c": 0.791, "along c": 0.782}, "unscreened_plasma_energy_eV": 1.88, "states_at_the_fermi_level_per_eV_cm3": 2e+22}}, "band_at_the_fermi_surface": {"slope_over_the_undoped_band's": 1.05, "at_each_pair_of_k_points": [1.09, 1.02, 1.04], "with_only_the_seven_nearest_put_down_to_the_array": 1.02, "with_the_array's_own_slowing": 0.92, "weight_kept_percent": 90, "on_the_dopant_percent": 18.0, "mostly_in_its_shell": "d", "on_the_replaced_atom_when_undoped_percent": 9.9}, "dopant's_own_levels": [{"shell": "d", "lies": "in the conduction band", "spin": "majority", "mean_eV": 1.11, "range_eV": [0.63, 1.34], "filled_percent": 44, "on_the_dopant_percent": 32}], "energies_looked_at_eV": [-1.1, 2.4], "notes": ["At some of the sampled k-points the unfolded band isn't well defined, and the values rest on the others.", "It's given no Fermi level with the dopant, since the sampled k-points put it 0.15 eV into the band, but the cell's own k-mesh 0.06 eV."]}, "no_result": {"HSE06": "The electrons didn't stay self-consistent in HSE06 once further k-points were added."}}, "run_times": ["PBEsol relaxation of a doped cell in VASP, 7 runs (72 atoms): 485 to 2,256 s each on 16 vCPUs (AMD EPYC, Intel Xeon).", "r²SCAN+rVV10 relaxation of a doped cell in VASP, 4 runs (72 atoms): 1,279 to 3,061 s each on 32 vCPUs (AMD EPYC, Intel Xeon).", "r²SCAN+rVV10 relaxation of a doped cell in VASP, 2 runs (24 atoms): 426 to 1,163 s each on 16 vCPUs (AMD EPYC).", "r²SCAN bands of the doped cell in VASP, 2 runs (24 atoms): 473 to 931 s each on 16 vCPUs (AMD EPYC).", "a cell's stress in VASP, with no result: 2,744 s on 16 vCPUs (AMD EPYC).", "r²SCAN+rVV10 stress of the doped cell in VASP (24 atoms): 1,599 s on 32 vCPUs (AMD EPYC).", "r²SCAN+rVV10 stress of the undoped cell in VASP (24 atoms): 398 s on 16 vCPUs (Intel Xeon).", "r²SCAN bands of the undoped cell in VASP (24 atoms): 417 s on 16 vCPUs (AMD EPYC).", "r²SCAN bands of the undoped cell with carriers in a uniform background in VASP (24 atoms): 315 s on 16 vCPUs (AMD EPYC).", "TASK bands of the doped cell in VASP (24 atoms): 556 s on 16 vCPUs (AMD EPYC).", "TASK bands of the undoped cell in VASP (24 atoms): 404 s on 16 vCPUs (AMD EPYC).", "TASK bands of the undoped cell with carriers in a uniform background in VASP (24 atoms): 252 s on 16 vCPUs (AMD EPYC).", "LAK bands of the doped cell in VASP (24 atoms): 806 s on 16 vCPUs (AMD EPYC).", "LAK bands of the undoped cell in VASP (24 atoms): 345 s on 16 vCPUs (AMD EPYC).", "LAK bands of the undoped cell with carriers in a uniform background in VASP (24 atoms): 215 s on 16 vCPUs (AMD EPYC).", "the doped cell's bands in VASP, with no result: 23,009 s on 32 vCPUs (Intel Xeon)."]}